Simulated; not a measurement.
{"formula": "Sc2Pd2Ga", "space_group": "C2/c", "property": "electric field gradients and quadrupole couplings", "method": {"name": "r²SCAN", "program": "our DFT code", "known_error": "In our tests on 74 crystals, 83 quadrupole couplings of various elements lay typically 10% from the measured ones, and within 25% four times in five, though small ones can be far off."}, "notes": ["The gradients are for atoms at rest. Vzz is the tensor's principal value of largest size. A coupling is the size of eQVzz/h, for the isotope's tabulated quadrupole moment Q (Stone, IAEA, INDC(NDS)-0833, 2021).", "The gradient at Pd is what is left of large parts that cancel. In our repeats of gradients over 0.3 × 10²¹ V/m² that passed our other checks, our DFT code's and VASP's sizes differed by over a quarter at 3 of 36 sites of Pd and 12 of 55 of Pt."], "caution": "Some of these results are doubtful; see the notes after them.", "structure": {"cell": {"a": 9.257, "b": 5.744, "c": 7.077, "beta": 108.71}, "sites": [["Sc", "8f", 0.1582, 0.1186, 0.1566], ["Pd", "8f", 0.1202, 0.3753, 0.4738], ["Ga", "4e", 0, 0.7204, 0.25]], "relaxed_in": "r²SCAN", "starting_structure": "a guess, made by putting other elements into a known structure and scaling its cell"}, "values": {"sites": {"Sc": {"Vzz_1e21_V_per_m2": -1.68, "asymmetry": 0.92, "isotope": "45Sc", "quadrupole_coupling_size_MHz": 8.96, "highest_NQR_line_MHz": 1.75}, "Pd": {"Vzz_1e21_V_per_m2": 11.8, "asymmetry": 0.72, "isotope": "105Pd", "quadrupole_coupling_size_MHz": 189, "highest_NQR_line_MHz": 52.3}, "Ga": {"Vzz_1e21_V_per_m2": 2.98, "asymmetry": 0.59, "Vzz_axis": "at 71° to its shortest bond (to Pd)", "isotope": "69Ga", "quadrupole_coupling_size_MHz": 12.3, "highest_NQR_line_MHz": 6.5}}}, "ground_state": {"method": "r²SCAN", "program": "our DFT code", "energy_above_hull_meV_per_atom": 50, "magnetic_order": "none"}, "notes_on_the_results": {"notes": ["By Löwdin's projections, Ga's p orbital along the axis of Vzz holds 0.92 electrons, and the two across it 0.96 each on average. These counts move charge from anions to cations, so they compare only between sites with like neighbours, and to about 0.03 electron. In our tests an imbalance of under 0.2 electron followed the gradient poorly.", "At Sc and Pd, a coarser mesh of k-points may change the gradient by up to a quarter, or by 0.04 × 10²¹ V/m² where it is small.", "Where the asymmetry is near 1, Vzz's sign and axis say little."]}, "run_times": {"this_property": ["Our DFT code, r²SCAN single point with electric field gradients, 2 runs (10 atoms): 23 s (1,152 k-points) and 39 s (2,250 k-points) on 16 vCPUs (AMD EPYC).", "Our DFT code, r²SCAN single point (10 atoms, 480 k-points): 17 s on 16 vCPUs (AMD EPYC).", "Together these used 21 vCPU-minutes."]}}